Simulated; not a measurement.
{"formula": "Sr3Te2O9", "space_group": "P6_3/mmc", "property": "band gap under pressure", "method": {"name": "r²SCAN, from cells of slightly less and more volume with the shape and atoms relaxed, at 0 K", "program": "dft", "known_error": "In our tests of r²SCAN on nine mostly stiff crystals without moments, the gap's dE/d ln V was on average 1.0 eV from the measured one and its dE/dP 7 meV per GPa, though a soft crystal's error per GPa can be many times that."}, "notes": ["The slopes leave out spin–orbit coupling, which can change them.", "The remaining notes are on the crystal's structure and ground state.", "The gap in r²SCAN is typically 20 to 30% too narrow, by our tests."], "values": {"gap_slope_with_pressure_meV_per_GPa": 35.8, "gap_slope_with_log_volume_eV": -2.87, "least_direct_gap_slope_with_log_volume_eV": -2.87, "hydrostatic_bulk_modulus_GPa": 80.3}, "structure": {"cell": {"a": 5.661, "c": 13.97}, "sites": [["Sr", "2c", "1/3", "2/3", 0.25], ["Sr", "4f", "1/3", "2/3", 0.5551], ["Te", "4e", 0, 0, 0.1477], ["O", "6h", 0.8519, 0.7038, 0.25], ["O", "12k", 0.1698, 0.3396, 0.089]], "relaxed_in": "r²SCAN", "starting_structure": "a guess, made by putting other elements into another crystal's structure, and relaxing or resizing it with learned potentials"}, "ground_state": {"method": "r²SCAN", "program": "dft", "energy_above_hull_meV_per_atom": 62, "band_gap_eV": 3.22, "band_gap_with_spin_orbit_eV": 3.22, "magnetic_order": "none"}, "notes_on_the_results": {"notes": ["With 2% less and more volume (steps of 0.02 in ln V), and the shape and atoms relaxed, the pressure changes by +1.68 and −1.53 GPa, which is a bulk modulus of 80.3 GPa. Each 1% of volume changes a by 0.30% and c by 0.40%.", "The r²SCAN gap changes by +57 meV when squeezed and by −58 meV when stretched, so dE/d ln V is −2.87 eV and dE/dP is 35.8 meV per GPa.", "The gap stays direct, so the least direct gap has nearly the same slope."]}, "run_times": {"this_property": ["r²SCAN relaxation in a fixed cell, 5 runs (28 atoms, 147 k-points): from 14 s (1 step) to 36 s (5 steps) on 16 vCPUs (Intel Xeon), summing to 1.9 min.", "r²SCAN single point with band energies, 3 runs (28 atoms, 32 k-points): from 13 s (bands at 20 k-points) to 21 s (bands at 34 k-points) on 16 vCPUs (Intel Xeon), summing to 51 s.", "Together these used 43 vCPU-minutes."]}}